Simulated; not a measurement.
{"formula": "CuGaO2", "space_group": "Pna2_1", "property": "surface energy and band edges", "of": {"face": "(1 0 0)", "termination": "O, with Ga at 0.11 Å, O at 0.23 Å and Cu at 0.48 Å beneath it as cut"}, "method": {"name": "r²SCAN on a slab, with HSE06 for the band edges that are marked so", "program": "dft", "known_error": "In our tests on ten faces, ionisation energies were on average 0.4 eV off in HSE06 and 0.8 in r²SCAN, and up to 1.1 and 1.7 too low (MgO), and seven faces' affinities 0.3 and 0.4 eV off on average, and up to 0.9 and 1.2; the surface energy is untested."}, "notes": ["The band edges are the crystal's own, and leave out the face's states in the gap.", "The cut breaks 5.8 Cu–O (2.43 Å) and 5.8 Ga–O (1.86 Å) bonds per nm², for the two new faces together.", "The slab is bare and stoichiometric. A learned potential (PET-OMat) chose its cut and starting positions, from which r²SCAN relaxed it, with its middle held. A reconstruction may have been missed.", "The remaining notes are on the crystal's structure and ground state.", "r²SCAN binds monovalent Cu in oxides too weakly against divalent Cu and the metal, by about 0.1 eV for each Cu atom in our test against measurement. So it makes Cu₂O unstable against CuO and Cu, though the real one is stable.", "r²SCAN puts Cu's and Ag's filled d levels too high, so such a compound's gap is typically 0.8 to 1.5 eV too narrow, and can close."], "caution": "Some of these results are doubtful; see the notes after them.", "structure": {"cell": {"a": 5.5, "b": 6.618, "c": 5.236}, "sites": [["Cu", "4a", 0.0133, 0.1201, 0], ["Ga", "4a", 0.0799, 0.6229, -0.0384], ["O", "4a", 0.0584, 0.6032, 0.6083], ["O", "4a", 0.1001, 0.1548, 0.5669]], "relaxed_in": "r²SCAN", "starting_structure": "a calculated one from the Materials Project", "slab": {"atoms": 48, "thickness_A": 16.5, "surface_cell": {"a": 5.24, "b": 6.62, "gamma": 90.0}}}, "values": {"surface_energy_J_per_m2": 0.85, "ionisation_energy_eV": 5.07, "electron_affinity_eV": 4.52, "ionisation_energy_hse06_eV": 6.16, "electron_affinity_hse06_eV": 4.6, "gap_at_face_eV": 0.15, "filled_surface_states_above_valence_top_eV": 0.21, "empty_surface_states_below_conduction_bottom_eV": 0.18, "tensile_surface_stress_averaged_over_directions_N_per_m": 0.7, "outer_atoms_move_out_from_slab_middle_A": {"O": 0.16}}, "ground_state": {"method": "r²SCAN", "program": "dft", "energy_above_hull_meV_per_atom": 174, "magnetic_order": "none"}, "notes_on_the_results": {"notes": ["Relaxing moves Cu atoms by up to 1.1 Å, so the values are of a face that has rearranged, and may no longer end as it was cut.", "The remaining notes are on the crystal's structure and ground state.", "The crystal lies 174 meV per atom above another structure of this formula, one from the Materials Project in space group R-3m."]}, "run_times": {"this_property": ["The learned potential PET-OMat, first guess at the structure, which DFT may not use (16 atoms): 15 s on 4 vCPUs (AMD EPYC).", "The learned potential PET-OMat, screening and relaxations of candidate slabs, 3 runs (at most 128 atoms): from 99 s (1 face) to 9.3 min (13 faces) on 16 vCPUs (Intel Xeon), summing to 14 min.", "r²SCAN relaxation in a fixed cell, 7 runs (cell with vacuum): from 47 s (32 atoms, 20 k-points, 8 steps) to 3.5 min (80 atoms, 35 k-points, 6 steps) on 16 vCPUs, summing to 10 min.", "r²SCAN single point, 10 runs: from 22 s (48 atoms, 12 k-points, cell with vacuum) to 5.0 min (80 atoms, 70 k-points, cell with vacuum) on 16 vCPUs (AMD EPYC), summing to 16 min.", "r²SCAN single point, 5 runs: from 34 s (16 atoms, 210 k-points) to 56 s (32 atoms, 12 k-points, cell with vacuum) on 4 vCPUs (AMD EPYC), summing to 3.9 min.", "r²SCAN single point with band energies, 3 runs (cell with vacuum): from 67 s (48 atoms, 30 k-points, bands at 29 k-points) to 4.7 min (80 atoms, 70 k-points, bands at 22 k-points) on 16 vCPUs (AMD EPYC), summing to 7.6 min.", "r²SCAN single point with band energies, 2 runs (16 atoms, bands at 1 k-point): 19 s (72 k-points) and 23 s (108 k-points) on 4 vCPUs (AMD EPYC).", "HSE06 single point (16 atoms, 72 k-points): 37 s on 16 vCPUs (AMD EPYC).", "HSE06 single point, 3 runs (12 k-points, cell with vacuum): from 6.5 min (32 atoms) to 30 min (48 atoms) on 16 vCPUs (AMD EPYC), summing to 45 min.", "Together these used 25 vCPU-hours.", "These runs were for 3 cuts of its faces together."]}}